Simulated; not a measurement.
{"formula": "CsNO2", "space_group": "P3_121", "property": "point defect", "of": {"defect": "C on O's site"}, "method": {"name": "r²SCAN supercell at one k-point, searched from several starting structures in PBEsol, corrected for its size, and set against HSE06's band edges", "program": "VASP 6.6.1, with our DFT code for the band edges and the permittivity, and pydefect 0.10.1 for the correction", "known_error": "Twenty-four acceptors' levels were 0.26 eV from measured ones on average, and mostly too deep; formation energies were 0.5 eV off for Schottky and Frenkel pairs, nearly all in halides, and a like calculation of neutral oxygen vacancies was 0.8 eV off."}, "notes": ["Charges from 0 to −2 were calculated, in a supercell of 48 atoms whose images lie 9.9 Å apart. There, at one mean-value k-point, away from Γ, VASP relaxed eight defect structures with PBEsol, and then, with r²SCAN, the best at each charge that the defect held. A relaxation stops, often at its first step in the second functional, once it is predicted to gain under 4 meV more in the first or 8 meV in the second, and that gain is counted. One that runs out of steps may have up to 50 meV left. The size correction (after Kumagai and Oba) uses a static permittivity of 6.1 to 6.8 by axis.", "The remaining notes are on the crystal's structure and ground state.", "The gap in r²SCAN is typically 20 to 30% too narrow, by our tests."], "caution": "Some of these results are doubtful; see the notes after them.", "structure": {"cell": {"a": 5.934, "c": 7.889}, "sites": [["Cs", "3a", 0.303, 0, "1/3"], ["N", "3b", 0.3166, 0, "5/6"], ["O", "6c", 0.1087, 0.4847, 0.0524]], "relaxed_in": "r²SCAN", "starting_structure": "a calculated one from the Materials Project"}, "values": {"host_band_gap_eV": 4.29, "stable_charges": [0], "further_charges_may_be_stable": true, "transition_levels": [], "formation_energy_with_fermi_level_at_valence_band_top_eV": {"0": 6.44}, "formation_energy_with_fermi_level_in_mid_gap_eV": 6.44, "growth_for_these_energies": {"chemical_potentials_from_elements_at_0_K_eV": {"C": -5.04, "O": -1.4}, "in_equilibrium_with": ["solid CsNO₃", "solid Cs₂CO₃ from the Materials Project", "solid Cs₃NO₄ from the Materials Project"]}}, "ground_state": {"method": "r²SCAN", "program": "our DFT code", "energy_above_hull_meV_per_atom": 0, "magnetic_order": "none"}, "notes_on_the_results": {"notes": ["Aligned by the mean electrostatic potential, HSE06's valence-band top lies 0.87 eV below r²SCAN's, and its conduction-band bottom 0.64 eV above r²SCAN's, whose gap is 2.79 eV with the supercell's settings. Unless it is said below, a deep level stays put while those edges move, so its depth changes by that edge's shift.", "The defect is neutral at every Fermi level, with no level in the gap.", "At a charge of 0, it has 1 N at 1.18 Å, where O had 1 N at 1.26 Å, and lies 0.5 Å off the site.", "By these energies the crystal can't form from N₂ and O₂ at 1000 K and 1 bar (−1.03 eV for N and −1.10 eV for O), so the growth that needs the least of those gases is taken, whether or not it is the best.", "No run was made at a positive charge, since the search stops where PBEsol shows no level of the defect's own for more holes, so such a state isn't ruled out.", "Only the nearest neighbours are listed, so longer bonds may be left out. HSE06 often makes so wide a gap too narrow, by a few tenths of an eV or, in the widest, by over 2 eV, so levels may lie further from one edge or both than is given, and one just inside the true gap may be missed. The edges' error also passes into the formation energies of charged states, and of those with a shallow or localised carrier."]}, "run_times": {"this_property": ["Our DFT code, r²SCAN single point (12 atoms, 36 k-points): 9 s on 4 vCPUs (Intel Xeon).", "Our DFT code, HSE06 single point with band energies (12 atoms, 36 k-points, bands at 3 k-points): 27 s on 16 vCPUs (AMD EPYC).", "Our DFT code, r²SCAN single point with band energies (12 atoms, 100 k-points, bands at 4 k-points): 20 s on 4 vCPUs (Intel Xeon).", "Our DFT code, r²SCAN DFPT Γ-point phonons, permittivity and Born charges with their ground state (12 atoms, 100 k-points, further k-points of its own for the field's response): 17 s on 16 vCPUs (AMD EPYC).", "pydefect, finite-size charge corrections, 5 runs: 2 to 3 s each on 4 vCPUs, summing to 11 s.", "Its runs, timed or not, include those on the perfect crystal, and any on an element, but not those behind its hull of competing phases."]}}